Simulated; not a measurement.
{"formula": "Ba3Zn5In2O11", "space_group": "F-43m", "property": "vacancy", "of": {"defect": "In vacancy", "ends_as": "Zn on In's site beside a vacancy of Zn", "charge": 0}, "method": {"name": "r²SCAN supercell, relaxed in a fixed cell", "program": "dft", "known_error": "In 25 pure metals the vacancy's energy was 0.3 eV from the measured one on average and up to 1.1 eV off, and five vacancies other than O's in compounds with a gap were 0.2 to 1.1 eV too low; no alloy or metallic compound was checked, and of magnetic compounds only two oxides, whose O vacancies were 0.3 and 0.9 eV too high."}, "notes": ["It is in a supercell of 84 atoms that repeats every 9.4 Å.", "In the compound the chemical potential of In is at most its element's, and wherever it is lower, the vacancy costs less by as much.", "Only the neutral defect was calculated, though in a crystal with a gap a charged one may cost less.", "The remaining notes are on the crystal's structure and ground state.", "The gap of an oxide of Zn, Cd, In or tetravalent Sn in r²SCAN is often half the real one."], "caution": "Some of these results are doubtful; see the notes after them.", "values": {"formation_energy_with_its_atom_put_in_its_element_eV": 8.06, "the_same_with_no_atom_moved_eV": 9.95, "element_as": "tetragonal In (space group I4/mmm)", "change_of_net_moment_muB": 3.0}, "structure": {"cell": {"a": 13.357}, "sites": [["Ba", "24f", 0.2061, 0, 0], ["Zn", "16e", 0.4169, 0.4169, 0.4169], ["Zn", "24g", 0.0818, 0.25, 0.25], ["In", "16e", 0.6651, 0.6651, 0.6651], ["O", "4a", 0, 0, 0], ["O", "4b", 0.5, 0.5, 0.5], ["O", "16e", 0.1584, 0.1584, 0.1584], ["O", "16e", 0.8315, 0.8315, 0.8315], ["O", "48h", 0.1656, 0.1656, 0.5024]], "relaxed_in": "r²SCAN", "starting_structure": "a measured one from the Crystallography Open Database"}, "ground_state": {"method": "r²SCAN", "program": "dft", "energy_above_hull_meV_per_atom": 0, "magnetic_order": "none"}, "notes_on_the_results": {"notes": ["Relaxing moves the nearest atoms: 6 O by 0.02 to 0.18 Å inwards. One Zn atom moves into the empty site and leaves its own, so the defect is an antisite beside a vacancy of Zn. The distances that shorten by 0.4 Å or more, to under 3.6 Å, are 1 Ba–Zn from 5.27 to 3.43 Å, 1 O–Zn from 5.77 to 2.11 Å, 2 O–Zn from 3.66 to 2.12 Å, 2 O–Zn from 4.86 to 2.19 Å, 2 In–Zn from 6.61 to 3.14 Å and 1 In–Zn from 5.80 to 3.20 Å.", "The crystal's gap in r²SCAN is 2.29 eV, and the vacancy leaves 3.0 empty states about 0.3 eV above the valence band.", "Many real oxides, nitrides and halides trap a hole on one or two anions beside a cation's vacancy, and a functional without exact exchange tends to spread it. So such a vacancy's empty levels may lie much deeper in the gap, and nothing here shows that it is a shallow acceptor.", "A learned potential (PET-OMat) gave DFT its first guess. It also pushed the atoms around this vacancy to look for other minima, and the lowest that it reached in that way led DFT to a higher form. Five further starting structures for DFT had a new bond between two of the vacancy's anions, or one anion moved into the empty site. Those gave no clearly lower form. The potential also relaxed nearby atoms of other elements into the empty site. Only its lowest result was a further starting structure for DFT, with one Zn moved in from 3.7 Å away. That led to the lowest form. No run began with a new bond between the anions around the site that the Zn left, which might lower the form with the moved Zn. A form with the site still empty could persist behind a barrier, which wasn't calculated. Such a search can miss a still lower form. Also relaxed: the same site from a pushed guess, 0.45 eV higher (its largest move is O's 1.26 Å and its shortest new contact is O–O at 1.34 Å); the same site from a starting structure with an anion in the empty site, 0.52 eV higher (its largest move is Ba's 0.50 Å and its shortest new contact is Ba–O at 2.73 Å); the same site from its first guess, 0.56 eV higher (its largest move is Ba's 0.56 Å and its shortest new contact is Ba–O at 2.69 Å); the same site from a starting structure with bonded anions, 1.12 eV higher; the same site from a starting structure with bonded anions, 1.39 eV higher. Part of that comparison is only on the relaxation's coarser k-points."]}, "run_times": {"this_property": ["The learned potential PET-OMat, relaxations of a supercell with a vacancy (83 atoms, 1 defect position): 96 s on 16 vCPUs (AMD EPYC).", "r²SCAN relaxation in a fixed cell, 16 runs (83 atoms, 4 k-points): from 17 s (5 steps) to 4.1 min (spin-polarised, 17 steps) on 16 vCPUs, summing to 32 min.", "r²SCAN single point, 20 runs (83 atoms, spin-polarised): from 23 s (4 k-points) to 5.1 min (18 k-points) on 16 vCPUs, summing to 23 min.", "r²SCAN single point, 2 runs (42 atoms): 9 s (2×2×2 k-mesh) and 55 s (36 k-points) on 4 vCPUs.", "r²SCAN relaxation in a fixed cell, 2 runs (4 k-points, 5 steps): 2.2 min (83 atoms) and 2.5 min (84 atoms) on 4 vCPUs (Intel Xeon).", "r²SCAN relaxation in a fixed cell (83 atoms, 4 k-points, spin-polarised, 7 steps): 1.9 min on 16 vCPUs (Intel Xeon).", "r²SCAN single point, 7 runs (83 atoms, 4 k-points, spin-polarised): 1.8 to 8.3 min each on 4 vCPUs (Intel Xeon), summing to 33 min.", "r²SCAN single point (83 atoms, 18 k-points, spin-polarised): 2.9 min on 16 vCPUs (Intel Xeon).", "Together these used 19 vCPU-hours.", "Its runs, timed or not, include those on the perfect crystal, but not any shared ones behind its element's energy.", "Besides those, the learned potential PET-OMat, relaxations with an atom of another element moved into the empty site: 10 min on 16 vCPUs (Intel Xeon), for 64 vacancies at once."]}}